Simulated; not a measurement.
{"formula": "Ag2Zn", "space_group": "I4/mmm", "property": "surface energy and work function", "of": {"face": "(1 0 3)", "termination": "Ag2Zn, with Ag2Zn at 2.31 Å beneath it as cut"}, "method": {"name": "r²SCAN on a slab", "program": "dft", "known_error": "In our r²SCAN tests, work functions were 0.2 eV too low on average and up to 0.7 (37 faces of 16 crystals), and five elements' mean surface energies within 21% of measurement; compounds' are untested."}, "notes": ["The surface stress is rough: in our test on one face of a metal, it went from 0.8 to 1.9 N/m with the mesh and the thickness.", "The cut breaks 19.1 Ag–Ag (2.92 Å), 19.1 Ag–Zn (2.74 Å) and 4.8 Zn–Zn (2.92 Å) bonds per nm², for the two new faces together.", "The slab is bare and stoichiometric. A learned potential (PET-OMat) chose its cut and starting positions, from which r²SCAN relaxed it. A reconstruction may have been missed, and no other thickness was tried."], "structure": {"cell": {"a": 2.921, "c": 11.345}, "sites": [["Ag", "4e", 0, 0, 0.3412], ["Zn", "2a", 0, 0, 0]], "relaxed_in": "r²SCAN", "starting_structure": "a calculated one, made by putting other elements into a structure from the Materials Project or the Crystallography Open Database and relaxing it with the learned potential PET-OMat", "slab": {"atoms": 21, "thickness_A": 16.2, "surface_cell": {"a": 2.92, "b": 7.32, "gamma": 101.5}}}, "values": {"surface_energy_J_per_m2": 0.94, "work_function_eV": 4.56, "tensile_surface_stress_averaged_over_directions_N_per_m": 1.7, "outer_atoms_move_out_from_slab_middle_A": {"Ag": -0.02, "Zn": 0.07}}, "ground_state": {"method": "r²SCAN", "program": "dft", "energy_above_hull_meV_per_atom": 13, "magnetic_order": "none"}, "notes_on_the_results": {"notes": ["The remaining notes are on the crystal's structure and ground state.", "The crystal lies 13 meV per atom above another structure of this formula, one from Alexandria in space group P-62m."]}, "run_times": {"this_property": ["The learned potential PET-OMat, first guess at the structure, which DFT may not use (3 atoms): 8 s on 4 vCPUs (AMD EPYC).", "The learned potential PET-OMat, screening and relaxations of candidate slabs, 3 runs (at most 112 atoms): from 18 s (1 face) to 1.9 min (13 faces) on 16 vCPUs, summing to 2.6 min.", "r²SCAN relaxation in a fixed cell, 3 runs (cell with vacuum): from 10 s (9 atoms, 169 k-points, 3 steps) to 41 s (21 atoms, 65 k-points, 4 steps) on 16 vCPUs, summing to 83 s.", "r²SCAN single point, 2 runs (cell with vacuum): 25 s (18 atoms, 171 k-points) and 69 s (21 atoms, 152 k-points) on 16 vCPUs.", "r²SCAN single point, 4 runs: from 17 s (9 atoms, 361 k-points, cell with vacuum) to 41 s (3 atoms, 4,408 k-points) on 4 vCPUs (Intel Xeon), summing to 2.0 min.", "Together these used 97 vCPU-minutes.", "These runs were for 3 cuts of its faces together."]}}